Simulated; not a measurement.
{"formula": "Cu5Au6Si", "space_group": "Immm", "property": "optical response and colour of a metal", "method": {"name": "r²SCAN", "program": "dft", "known_error": "In our tests on 21 metals, its reflectance near 633 nm missed the measured one by 4 percentage points in the median, but by 19 to 28 in copper, TiN and AuAl₂, and in an earlier test by 38 in VN."}, "notes": ["The spectrum is that of independent particles, without local fields or spin–orbit coupling. The free electrons' damping isn't calculated, but taken as 0.1 eV. The transitions between bands are smeared by 0.1 eV, and their lifetimes, which would smooth peaks and dips, are left out.", "A reflectance is a flat surface's at normal incidence, and the colour is that of its mirror reflection in daylight. They and ε are means over polarisations. The film is free-standing and has that mean ε, and the sunlight is AM1.5G. The sphere is far smaller than the wavelength, and a value for a range is a mean over photon energy.", "r²SCAN puts the filled d bands of Cu and Au too high, so any transitions from them begin too low, in a true metal by some tenths of an eV.", "The lowest plasmon is taken as the first energy at which ε₁ rises through zero with an ε₂ under 2, or under 5 if that zero is sharp."], "values": {"unscreened_plasma_energy_of_free_electrons_eV": 6.92, "least_unscreened_plasma_energy_over_polarisations_eV": 6.48, "polarisation_of_plasmon_and_onset": "none, as they are those of the mean ε", "lowest_plasmon_eV": null, "interband_onset_eV": null, "reflectance_percent": {"450 nm": 51, "550 nm": 63, "633 nm": 77, "650 nm": 79}, "permittivity_at_633_nm": {"ε1": -12, "ε2": 7.5}, "interband_ε2": {"0.5 eV": 113, "0.75 eV": 53, "1 eV": 26, "1.25 eV": 16, "1.5 eV": 9.7, "2 eV": 7.0, "3 eV": 8.0, "5 eV": 5.4}, "plasmonic_quality_−ε1/ε2_at_633_nm": 1.7, "colour_CIELAB": {"L*": 84, "a*": 5, "b*": 13, "C*": 13}, "sunlight_absorbed_by_an_opaque_piece_percent": 23, "daylight_through_a_10_nm_film_percent": 42, "width_of_hyperbolic_range_eV": 0.0, "absorption_of_a_small_sphere_in_water_um2_per_um3": {"400 to 700 nm": 27, "700 to 1350 nm": 1.9}, "mean_interband_ε2_from_800_to_2500_nm": 37}, "structure": {"cell": {"a": 4.282, "b": 6.427, "c": 12.815}, "sites": [["Cu", "2a", 0, 0, 0], ["Cu", "4i", 0, 0, 0.3218], ["Cu", "4j", 0.5, 0, 0.1662], ["Au", "4h", 0, 0.2413, 0.5], ["Au", "8l", 0, 0.2559, 0.163], ["Si", "2d", 0.5, 0, 0.5]], "relaxed_in": "r²SCAN", "starting_structure": "a calculated one from the Alexandria database"}, "ground_state": {"method": "r²SCAN", "program": "dft", "energy_above_hull_meV_per_atom": 48, "magnetic_order": "none"}, "notes_on_the_results": {"notes": ["The free electrons' plasma energy is 6.92 eV (7.1 along a, 7.2 along b and 6.5 along c). The mean ε₁ first rises through zero at 7.69 eV, but with an ε₂ of 3.7 that is too damped to count as a plasmon. With such a loss a zero counts only if its width is under a fifth of its energy, and this one's width is more than that energy. The mean ε has no plasmon up to 22 eV.", "Up to 8 eV, the mean ε₂ of the transitions between bands has a local peak of 8.5 at 2.8 eV. It is already over 1 at 0.3 eV, the lowest energy that is looked at, so no onset is given.", "At 633 nm, depending on the polarisation, it reflects 74% along a, 77% along b and 78% along c, a contrast of 4 points.", "The absorption of a small sphere of it in water has no strong, clear peak between 0.5 and 5 eV, but rises to 75 μm² per μm³ by 5 eV. The sphere's plasmon needs ε₁ near −3.5 and a small ε₂.", "From 7.49 eV to 8 eV, the highest that is looked at, ε₁ is negative for one polarisation and positive for another. But to count as hyperbolic it has to be larger in size than ε₂ in both, and no such range is 0.05 eV wide. Within that stretch it comes nearest at 7.71 eV, where ε is 0.21 + 3.7i along a, −0.22 + 3.7i along b and 0.06 + 3.6i along c."]}, "run_times": {"this_property": ["r²SCAN single point with independent-particle optics (12 atoms, 320 k-points, 160-point k-mesh for the optics, 165 bands, k·p interpolation between the k-points): 1.8 min on 4 vCPUs (AMD EPYC)."]}}